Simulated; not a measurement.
{"formula": "Ge5SeS4", "space_group": "C2/m", "property": "shifts of the vibrations at Γ with pressure", "method": {"name": "harmonic modes at Γ, from force constants by perturbation theory in r²SCAN, in cells with 2% less and more volume, with the shape and atoms relaxed", "program": "The DFT code, with our own scripts for the modes and their slopes", "known_error": "In our only test on a metal, Sb, the slope was nearly twice the measured one, while in 14 insulators without moments, half of 62 measured slopes, all under 10 cm⁻¹ per GPa, were met within 0.4."}, "notes": ["A Grüneisen parameter is −d ln ν/d ln V, and a slope is that times the frequency over the bulk modulus, both at zero pressure and 0 K.", "A line whose frequency is imaginary or zero is given no shift.", "Under 50 cm⁻¹ neither a Grüneisen parameter nor a slope counts as a value, since a small error in the forces can change them much.", "In our tests, two codes' Grüneisen parameters differed by up to 0.15 for lines above 170 cm⁻¹, and mostly by up to 0.4 for those from 90 to 150, and none under 90 was compared. For a line near 90 cm⁻¹ that pressure softens fast, they were −5.9 and −4.4.", "The cell's angles change too, so the axes' changes needn't add up to the volume's.", "A negative frequency is an imaginary one."], "caution": "Some of these results are doubtful; see the notes after them.", "structure": {"cell": {"a": 12.755, "b": 3.851, "c": 9.456, "beta": 119.45}, "sites": [["Ge", "2a", 0, 0, 0], ["Ge", "4i", 0.2046, 0, 0.8021], ["Ge", "4i", 0.4024, 0, 0.614], ["Se", "2c", 0, 0, 0.5], ["S", "4i", 0.1998, 0, 0.2923], ["S", "4i", 0.4049, 0, 0.105]], "relaxed_in": "r²SCAN", "starting_structure": "a calculated one from the Alexandria database"}, "values": {"highest_mode_slope_cm-1_per_GPa": null, "highest_mode_gruneisen_parameter": null, "least_gruneisen_parameter_of_modes_from_50_cm-1": null, "modes": null, "bulk_modulus_GPa": 56, "percent_change_of_axes_for_1_percent_of_volume": {"a": 0.33, "b": 0.28, "c": 0.37}}, "ground_state": {"method": "r²SCAN", "program": "dft", "energy_above_hull_meV_per_atom": 156, "magnetic_order": "none"}, "notes_on_the_results": {"notes": ["The lines at 60, 74 and 173 cm⁻¹ move too unevenly on the two sides to have a single slope. Squeezing and stretching give Grüneisen parameters of 5.28 and −1.24 at 60 cm⁻¹; 3.85 and 0.25 at 74 cm⁻¹; 1.45 and 0.58 at 173 cm⁻¹. Any other figure for such a line is the mean of the two sides', and counts as no value.", "The line at 28 cm⁻¹ would turn imaginary within the range of volume, so its slope holds only close to the relaxed crystal.", "If it's really a metal, free electrons largely hide the infrared lines.", "Unless it comes from the k-points, an imaginary frequency means that in r²SCAN the crystal would distort along that vibration. Moving the atoms along the vibration at 139i cm⁻¹ would lower the space group to C2.", "No shift counts as a value, since the structure is unstable as calculated.", "Its harmonic spectrum, by frozen waves, leaves it unsettled whether any mode is imaginary. The lowest came out at 140i cm⁻¹ at Γ. This metal's bands cross so steeply that the k-mesh of its ground state shows a gap. In our test on such a metal, KMo₃Se₃, a strongly imaginary mode vanished with three times the k-points along its chains. So no frequency here counts as a value.", "The remaining notes are on the crystal's structure and ground state.", "The ground state's bands, in r²SCAN, touch or overlap only slightly, and that functional can close a real gap."]}, "run_times": {"this_property": ["r²SCAN relaxation in a fixed cell, 9 runs (10 atoms, 200 k-points): from 9 s (2 steps) to 47 s (5 steps) on 16 vCPUs, summing to 2.9 min.", "r²SCAN DFPT Γ-point phonons with their ground state, 3 runs (10 atoms, 432 k-points): 20 to 47 min each on 16 vCPUs, summing to 1.7 h.", "Together these used 29 vCPU-hours."]}}